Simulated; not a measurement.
{"formula": "Ca2SiSe4", "space_group": "Ama2", "property": "phonon spectrum", "method": {"name": "harmonic phonons by finite displacements in r²SCAN+rVV10", "program": "The DFT code for the forces and phonopy 4.13 for the interpolation, with our own scripts for the force constants and sums", "known_error": "In our tests of r²SCAN on insulators without moments, the highest optical frequency at Γ, without any longitudinal shift, was typically 1.3% from the measured one (91 crystals) and the entropy at 298 K 1.2% (62), with nine in ten within about 6 and 4%, but one soft polar mode was 30% too low."}, "notes": ["The force constants are from frozen waves at 6 distinct wavevectors, on a superlattice that is at least 12 Å across.", "The LO–TO splitting is from Born charges and ε∞ found by perturbation theory with r²SCAN.", "The optical frequencies at Γ are without the shift of the longitudinal modes.", "The sums over the modes are given whether or not the crystal survives to each temperature, and leave out anharmonicity and thermal expansion.", "An instability between the calculated wavevectors could be missed, as could a weak one to a uniform strain.", "The Debye temperature is that of a Debye spectrum with the same mean frequency, and can lie far from the usual one, which rests on the sound waves.", "The dispersion's lines are in the reciprocal axes of the conventional cell, and run from Γ up to the wave that doubles the primitive cell. A point with * is interpolated, which is least sure for the lowest branches, and can make a real mode imaginary. At ζ = 0 the longitudinal modes have their shift for that direction.", "Wavevectors q are in the reciprocal axes of the conventional cell. After ≡ comes the shortest equivalent one.", "The remaining notes are on the crystal's structure and ground state.", "The gap in r²SCAN+rVV10 is typically 20 to 30% too narrow, by our tests."], "caution": "Some of these results are doubtful; see the notes after them.", "structure": {"cell": {"a": 9.858, "b": 10.199, "c": 7.123}, "sites": [["Ca", "4a", 0, 0, 0], ["Ca", "4b", 0.25, 0.1943, 0.4416], ["Si", "4b", 0.25, 0.2704, 0.958], ["Se", "4b", 0.25, 0.0742, 0.802], ["Se", "4b", 0.25, 0.4324, 0.7368], ["Se", "8c", 0.0618, 0.2766, 0.1411]], "relaxed_in": "r²SCAN+rVV10", "starting_structure": "a calculated one from the Alexandria database"}, "values": {"has_imaginary_modes": null, "highest_frequency_cm-1": 447, "optical_frequencies_at_gamma_cm-1": [33, 56, 66, 68, 71, 86, 92, 94, 107, 108, 111, 113, 119, 127, 133, 135, 140, 147, 152, 154, 156, 156, 157, 162, 163, 165, 170, 209, 215, 222, 226, 230, 239, 400, 404, 418, 423, 434, 438], "highest_longitudinal_frequency_at_gamma_cm-1": 444, "frequencies_at_zone_boundary_cm-1": {"q = (0, 0, 1) ≡ (0, 1, 0)": [8, 38, 56, 68, 69, 69, 76, 78, 83, 93, 96, 97, 107, 109, 118, 123, 131, 136, 136, 137, 140, 142, 144, 153, 157, 162, 172, 178, 178, 189, 209, 212, 223, 226, 230, 233, 420, 425, 425, 435, 445, 447], "q = (0, 1/2, 1/2)": [24, 41, 46, 59, 62, 70, 73, 81, 83, 91, 96, 100, 107, 108, 113, 122, 127, 134, 135, 137, 140, 144, 146, 150, 157, 163, 166, 174, 175, 185, 213, 218, 224, 228, 237, 240, 411, 412, 428, 431, 434, 442], "q = (1/2, 0, 0)": [33, 33, 39, 39, 50, 50, 80, 80, 86, 86, 88, 88, 102, 102, 127, 127, 134, 134, 135, 135, 152, 152, 153, 153, 155, 155, 164, 164, 169, 169, 221, 221, 226, 226, 239, 239, 402, 402, 427, 427, 440, 440], "q = (1/2, 1/2, 1/2)": [38, 42, 51, 52, 63, 69, 72, 79, 82, 95, 98, 102, 108, 109, 120, 121, 126, 133, 133, 135, 140, 145, 147, 150, 156, 160, 162, 174, 181, 182, 213, 217, 225, 229, 237, 239, 411, 411, 427, 432, 436, 438], "q = (1/2, 0, 1) ≡ (1/2, 1, 0)": [42, 42, 56, 56, 69, 69, 74, 74, 89, 89, 91, 91, 112, 112, 121, 121, 130, 130, 136, 136, 141, 141, 154, 154, 164, 164, 168, 168, 185, 185, 211, 211, 224, 224, 232, 232, 423, 423, 436, 436, 440, 440]}, "dispersion_cm-1": {"(ζ, 0, 0)": {"ζ = 0": [0, 0, 0, 33, 56, 68, 71, 72, 86, 92, 94, 107, 108, 111, 113, 119, 133, 135, 141, 141, 147, 152, 156, 157, 157, 157, 162, 163, 165, 170, 209, 222, 226, 230, 239, 244, 400, 404, 423, 434, 438, 439], "ζ = 1/4*": [17, 21, 31, 37, 50, 61, 74, 76, 86, 90, 94, 100, 101, 107, 122, 123, 133, 134, 138, 139, 148, 152, 154, 155, 156, 157, 164, 164, 166, 170, 213, 223, 226, 228, 239, 242, 400, 403, 424, 431, 439, 440], "ζ = 1/2": [33, 33, 39, 39, 50, 50, 80, 80, 86, 86, 88, 88, 102, 102, 127, 127, 134, 134, 135, 135, 152, 152, 153, 153, 155, 155, 164, 164, 169, 169, 221, 221, 226, 226, 239, 239, 402, 402, 427, 427, 440, 440]}, "(0, ζ, 0)": {"ζ = 0": [0, 0, 0, 33, 56, 66, 68, 71, 86, 94, 95, 107, 108, 111, 113, 127, 131, 133, 135, 147, 151, 152, 154, 157, 157, 160, 162, 163, 165, 184, 212, 215, 222, 228, 230, 245, 404, 418, 419, 423, 436, 438], "ζ = 1/2*": [20, 35, 35, 57, 61, 66, 70, 77, 80, 85, 87, 101, 109, 113, 122, 130, 130, 132, 134, 140, 143, 144, 148, 153, 156, 165, 169, 171, 172, 189, 211, 214, 222, 228, 230, 239, 415, 420, 421, 429, 441, 441], "ζ = 1": [8, 38, 56, 68, 69, 69, 76, 78, 83, 93, 96, 97, 107, 109, 118, 123, 131, 136, 136, 137, 140, 142, 144, 153, 157, 162, 172, 178, 178, 189, 209, 212, 223, 226, 230, 233, 420, 425, 425, 435, 445, 447]}, "(0, 0, ζ)": {"ζ = 0": [0, 0, 0, 33, 57, 66, 68, 71, 87, 92, 94, 107, 111, 113, 118, 119, 127, 133, 137, 140, 147, 152, 154, 156, 157, 157, 162, 163, 170, 172, 209, 215, 222, 226, 239, 262, 400, 405, 418, 434, 438, 444], "ζ = 1/2*": [26, 42, 47, 59, 63, 70, 77, 82, 85, 87, 96, 99, 107, 109, 111, 121, 123, 135, 135, 137, 143, 145, 149, 150, 153, 165, 169, 171, 175, 185, 213, 215, 225, 226, 235, 243, 411, 412, 429, 431, 434, 443], "ζ = 1": [8, 38, 56, 68, 69, 69, 76, 78, 83, 93, 96, 97, 107, 109, 118, 123, 131, 136, 136, 137, 140, 142, 144, 153, 157, 162, 172, 178, 178, 189, 209, 212, 223, 226, 230, 233, 420, 425, 425, 435, 445, 447]}}, "density_of_states": {"bin_width_cm-1": 25, "percent_of_modes": [1, 6, 9, 12, 9, 17, 13, 4, 7, 7, 0, 0, 0, 0, 0, 0, 5, 9]}, "mean_frequency_cm-1": 174, "mean_frequency_by_element_cm-1": {"Ca": 149, "Si": 373, "Se": 138}, "debye_temperature_of_the_mean_frequency_K": 334, "widest_gap_cm-1": 138, "branch_groups": [{"branches": 30, "range_cm-1": [0, 189], "kinetic_energy_percent": {"Se": 67, "Ca": 30}}, {"branches": 6, "range_cm-1": [209, 262], "kinetic_energy_percent": {"Ca": 50, "Se": 49}}, {"branches": 6, "range_cm-1": [400, 447], "kinetic_energy_percent": {"Si": 83, "Se": 16}}], "zero_point_energy_meV_per_atom": 32.4, "vibrational_free_energy_meV_per_atom": {"50 K": 32, "100 K": 27, "200 K": 5, "298 K": -27, "600 K": -167, "1000 K": -412}, "vibrational_entropy_J_per_K_mol_atoms": {"50 K": 5.0, "100 K": 13.6, "200 K": 26.7, "298 K": 35.6, "600 K": 52.3, "1000 K": 64.8}, "isochoric_heat_capacity_J_per_K_mol_atoms": {"50 K": 8.5, "100 K": 16.0, "200 K": 21.3, "298 K": 23.1, "600 K": 24.4, "1000 K": 24.8}, "isochoric_specific_heat_at_298_K_J_per_g_K": 0.381, "mean_on_site_force_constant_N_per_m": {"Ca": 62, "Si": 254, "Se": 118}, "rms_displacement_along_one_axis_at_298_K_Å": null, "rms_displacement_along_one_axis_at_0_K_Å": null, "rms_displacement_by_axis_at_298_K_Å": null}, "ground_state": {"method": "r²SCAN+rVV10", "program": "dft", "energy_above_hull_meV_per_atom": 26, "magnetic_order": "none"}, "notes_on_the_results": {"notes": ["The mode of 8 cm⁻¹ at the zone-boundary point q = (0, 0, 1) ≡ (0, 1, 0) is within the calculation's noise of zero, and so might be imaginary.", "The zone's boundary is listed only where a wave doubles the cell. The softest mode there has 53% of its kinetic energy on Se and 47% on Ca. Ca moves furthest.", "A mode at Γ or on the zone's boundary is too soft, beside the calculation's noise, to be sure of its frequency or that it's real, so the displacements are unsettled and may be far off, and the sums at 50 to 200 K are less sure than the rest.", "The remaining notes are on the crystal's structure and ground state.", "Another structure of this formula, one from the Materials Project in space group Pnma, lies 17 meV per atom below the crystal."]}, "run_times": {"this_property": ["r²SCAN+rVV10 single point (14 atoms, 64 k-points): 49 s on 4 vCPUs (Intel Xeon).", "r²SCAN+rVV10 single point, 107 runs: from 7 s (14 atoms, 64 k-points) to 65 s (28 atoms, 32 k-points) on 16 vCPUs, summing to 53 min.", "r²SCAN DFPT permittivity and Born charges with their ground state (14 atoms, 48 k-points, further k-points of its own for the field's response): 29 s on 16 vCPUs (Intel Xeon).", "phonopy, phonon spectrum and thermal properties from given force constants (14 atoms): 3 s on 4 vCPUs (AMD EPYC).", "phonopy, phonon density of states from given force constants (14 atoms): 2 s on 4 vCPUs (AMD EPYC).", "phonopy, phonon dispersion from given force constants (14 atoms): 2 s on 4 vCPUs (AMD EPYC).", "Together these used 14 vCPU-hours."]}}